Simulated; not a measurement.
{"formula": "NaBaGaS3", "space_group": "Pnma", "property": "spin–orbit splittings at the band edges", "method": {"name": "r²SCAN with spin–orbit coupling", "program": "dft", "known_error": "In our tests on 11 semiconductors with no atom heavier than tellurium, r²SCAN's split-off energies were typically 5% under the measured ones (in Carrier and Wei, arXiv:cond-mat/0403409), while its gaps are usually too narrow, and its spin splittings have had only one test against measurement (Sakano et al., arXiv:1205.3005)."}, "notes": ["The bands, and so the gap, were made self-consistent with spin–orbit coupling, with no atom moved.", "The crystal has an inversion, which with time reversal keeps every level twofold, so no band's spins are split.", "The remaining notes are on the crystal's structure and ground state.", "The gap in r²SCAN is typically 20 to 30% too narrow, by our tests."], "structure": {"cell": {"a": 19.627, "b": 8.877, "c": 6.944}, "sites": [["Na", "4a", 0, 0, 0], ["Na", "4c", 0.1124, 0.25, 0.2179], ["Ba", "8d", 0.1679, 0.5094, 0.704], ["Ga", "4c", 0.3129, 0.25, 0.7257], ["Ga", "4c", 0.4616, 0.25, 0.8839], ["S", "4c", 0.0593, 0.25, 0.7821], ["S", "4c", 0.2388, 0.25, 0.9741], ["S", "4c", 0.2502, 0.25, 0.4584], ["S", "4c", 0.4574, 0.25, 0.2068], ["S", "8d", 0.1101, 0.5569, 0.2603]], "relaxed_in": "r²SCAN", "starting_structure": "a measured one from the Crystallography Open Database"}, "values": {"r²SCAN_gap_without_the_coupling_eV": 2.99, "r²SCAN_gap_with_the_coupling_eV": 2.98, "valence_top_at": "Γ", "conduction_bottom_at": "Γ", "valence_spin_splitting_meV": 0, "valence_spin_splitting_coefficient_α_eV_Å": 0, "conduction_spin_splitting_meV": 0, "conduction_spin_splitting_coefficient_α_eV_Å": 0}, "ground_state": {"method": "r²SCAN", "program": "dft", "energy_above_hull_meV_per_atom": 0, "magnetic_order": "none"}, "notes_on_the_results": {"notes": ["Without the coupling, neither edge is a threefold level that lies clear of the other bands, so no split-off energy is given."]}, "run_times": {"this_property": ["r²SCAN+SOC single point with band energies (48 atoms, 8 k-points, with a search for the band edges over many further k-points): 61 s on 16 vCPUs (AMD EPYC)."]}}